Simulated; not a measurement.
{"formula": "ZrIrPtIn", "space_group": "I-4m2", "property": "electric field gradients and quadrupole couplings", "method": {"name": "r²SCAN", "program": "dft", "known_error": "These runs use's own PAW data, which differ from the ground state's."}, "notes": ["The gradients are for atoms at rest. Vzz is the tensor's principal value of largest size. A coupling is the size of eQVzz/h, for the isotope's tabulated quadrupole moment Q (Stone, IAEA, INDC(NDS)-0833, 2021).", "Spin–orbit coupling is left out, which can move the gradients at and beside Ir, Pt and In. In our tests it moved some heavy elements' by next to nothing, and Bi's in Bi₂Se₃ by over half.", "We haven't compared a gradient at Pt with measurement, so the known error doesn't cover it."], "caution": "Some of these results are doubtful; see the notes after them.", "values": {"sites": {"Zr": {"Vzz_1e21_V_per_m2": -2.35, "asymmetry": 0.0, "isotope": "91Zr", "quadrupole_coupling_size_MHz": 10.0, "highest_NQR_line_MHz": 3.0}, "Ir": {"Vzz_1e21_V_per_m2": -14.4, "asymmetry": 0.0, "Vzz_axis": "along c", "isotope": "191Ir", "quadrupole_coupling_size_MHz": 284, "highest_NQR_line_MHz": 142}, "Pt": {"Vzz_1e21_V_per_m2": -4.26, "asymmetry": 0.0}, "In": {"Vzz_1e21_V_per_m2": 4.24, "asymmetry": 0.0, "isotope": "115In", "quadrupole_coupling_size_MHz": 79.2, "highest_NQR_line_MHz": 13.2}}}, "structure": {"cell": {"a": 4.23, "c": 7.751}, "sites": [["Zr", "2a", 0, 0, 0], ["Ir", "2c", 0, 0.5, 0.25], ["Pt", "2d", 0, 0.5, 0.75], ["In", "2b", 0, 0, 0.5]], "relaxed_in": "r²SCAN", "starting_structure": "a calculated one from the Alexandria database"}, "ground_state": {"method": "r²SCAN", "program": "dft", "energy_above_hull_meV_per_atom": 59, "magnetic_order": "none"}, "notes_on_the_results": {"notes": ["By Löwdin's projections in the DFT code, Ir's d orbitals hold 8.09 electrons, and dxy + dx²−y² − (dxz + dyz)/2 − dz² is −0.09, with z along the axis of Vzz. These counts move charge from anions to cations, so they compare only between sites with like neighbours, and to about 0.03 electron. A positive imbalance makes Vzz more positive, but uneven p orbitals, which aren't counted, often outweigh it.", "The gradient at Pt is what is left of large parts that cancel.", "The gradient at Ir is less sure than the known error says.", "At Zr, Pt and In, a coarser mesh of k-points may change the gradient by up to a quarter, or by 0.04 × 10²¹ V/m² where it is small."]}, "run_times": {"this_property": ["r²SCAN single point with electric field gradients (4 atoms, 16,000 k-points): 3.0 min on 4 vCPUs (Intel Xeon).", "r²SCAN single point with electric field gradients on a coarser k-mesh as a check (4 atoms, 5,488 k-points): 36 s on 4 vCPUs (Intel Xeon).", "r²SCAN single point (4 atoms, 3,456 k-points): 31 s on 4 vCPUs (AMD EPYC).", "Together these used 17 vCPU-minutes."]}}